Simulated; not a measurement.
{"subject": "A step of wet etching: the Si–N bond of Si(OH)₂F–NHSiH₃, attacked in water by HO₂⁻, keeping its O–O bond, with 3 further water molecules", "context": "The cluster is a free molecule that stands for one site of silicon nitride, with no lattice to hold it. The etchant is met in the SC-1 clean. Clusters and etchants are crossed systematically, so this needn't be a workable etch, and one step's rate isn't a film's etch rate.", "cluster_smiles": "O[Si:1](O)(F)[NH:2][SiH3]", "etchant_smiles": "[O-:3]O", "numbered_atoms": "1 is the centre, 2 leaves it, and 3 or an atom like it attacks. Protons on N, O, S and halogens are free to move, so the names are of the starting forms.", "total_charge": -1, "method": {"search": "A learned potential (OrbMol-v2), with a correction for the solvent that we fitted to DFT, searched at random for the complexes, intermediates and saddles, with protons passing directly or by way of the other molecules. It kept only paths on which the named etchant breaks the named bond, though a water may bind the centre too, and which leave the cluster's other bonds whole. So an attack by another of the molecules, on another bond or on a capping group may be faster. Most of that search ran on a quicker network that we taught to copy the potential, which then refined the lowest. All structures are closed shells, so no path by way of radicals, or of the solid's own electrons and holes, was searched.", "structures_and_vibrations": "B3LYP-D4 in PySCF, in a C-PCM continuum of water with SMD's radii (but at least 2 Å for metals), then converged the lowest candidates, followed each saddle downhill to both its ends by relaxations in short steps, and gave the vibrations, by differences of its forces. Its basis is def2-SVP on H to F, and def2-TZVP on heavier atoms without the main groups' f functions, with diffuse functions on N, chalcogens and halogens. Every structure, vibration and energy here is from DFT or beyond. ", "energies": "Final energies are single points by PySCF, in the def2-TZVPD basis with density fitting, in SMD's continuum of water at 25 °C, with SMD18's radii for Br and I and at least 2 Å for each metal. Elements past Kr have def2's scalar-relativistic core potentials, and there is no other relativity, no spin–orbit coupling and no counterpoise correction. The second continuum is C-PCM, with 1.2 times the van der Waals radii (1.32 Å for H, and at least 2.4 Å for metals) and no surface tensions. The values in a vacuum are on the same structures. There most ions with two or more negative charges don't bind their last electrons, which only the basis holds in. CCSD(T) is a composite estimate of its basis limit in a vacuum, with ωB97M-V's solvation energy added: Hartree–Fock in quadruple zeta, MP2's correlation extrapolated from triple and quadruple zeta (both by PySCF), and Psi4's DLPNO-CCSD(T) less its local MP2 in triple zeta, with its normal cut-offs, but for a tight one on pairs and looser ones on triples. The bases are jun-cc-pV(n+d)Z for H, B to F and Al to Cl, cc-pwCVnZ for the d block, and aug-cc-pwCVnZ less its highest diffuse shell for the heavier p block, with core potentials from Cu on. The d block's outer cores and the heavier p block's d shells are correlated, and other cores are frozen. On 14 small reactions of ours, the local approximation was 0.014 eV (0.6% of their mean size) from canonical CCSD(T) on average, and at most 0.04 eV (3%), and bound every complex a little too weakly.", "charges_and_bond_orders": "Charges, Wiberg's bond orders (both in intrinsic atomic orbitals) and frontier levels are ωB97M-V's in SMD. Atoms are numbered by their lines in that point's own structure, and angles are in degrees.", "free_energies": "A free energy adds to each method's energy the zero-point and thermal terms of a rigid rotor and harmonic oscillator, with Grimme's free-rotor entropy for soft modes, at 1 mol/L. Each state is the lowest arrangement that was found for it, with no symmetry number or entropy of conformers, so values are for one bond. Changes of conformer and of hydrogen bonds, the moves of protons away from an intermediate's centre or within the reactants' and products' complexes, and a metal's uptake of water are all taken to be fast.", "barriers_and_rates": "The barrier is the largest rise in free energy along the path, from the separate reactants, their complex, or any intermediate that is reached before that rise's top. B3LYP-D4, with estimated thermal terms, judges which minima off the path are so reached. But where such a minimum seemed deep enough to raise the barrier, and its way in lay within about 30 kJ/mol of that top, ωB97M-V at 25 °C settles it for all methods. Every method's barrier is along the path that is lowest by ωB97M-V, which needn't be its own lowest. Rates are Eyring's, with no tunnelling or recrossing. The continuum is that of pure water at 25 °C at every temperature, which is a rough stand-in for a hot or concentrated bath, and its own entropy is counted in the energy. Bringing molecules together costs a gas's entropy here, so a barrier from the separate reactants probably grows too fast with temperature, by roughly 15 kJ/mol in 100 K, and these rates give no reliable activation energy."}, "known_errors": "These calculations missed their check against measurements, in every method. On 31 measured rates of molecules in water, ωB97M-V's barriers are 13 kJ/mol (17%) off on average, which is over a hundredfold in rate. It orders 49 of 53 clearly different pairs of molecules' rates rightly, but its differences are about as far off as the measured ones are large. Against 19 etch rates of Si, Ge and their compounds, each taken as one site's barrier, it's 27 kJ/mol (30%) off, and orders only 16 of 21 clear pairs rightly, so it doesn't predict selectivities. Its 22 activation energies are 30 kJ/mol (51%) too low on average. No molecule tested an oxidation, fluoride's attack on Si, or any bond of Si or Ge but Si–O, and nothing tested HfO₂, ZrO₂, a low-k film or any III–V compound but AlN. For Si–N bonds, ωB97M-V's barriers are 38 kJ/mol (40%) too low on average against six etch rates of silicon nitride, and they wrongly make it faster than silica in dilute HF. In our own tests, three new searches in place of the one, with an earlier and less thorough way of following them up, moved 102 barriers by 4 kJ/mol (6%) on average, 13 of them by over 10, and by at most 26. Converging and vibrating the structures again in a triple-zeta basis on every atom moved 21 smaller cases' barriers by 1.2 kJ/mol (1.4%) on average, and by at most 4. The forces leave out the grid's response. Adding it, on a finer grid, moved 34 structures' free energies by 0.3 kJ/mol on average (0.4% of a typical barrier), and by at most 3.", "separate_reactants": {"about": "The zero of every level is the cluster alone at 1 mol/L, and the etchant together with its waters at 1 mol/L, each in the continuum. The etchant's waters are arranged as in a further search, for forms with fewer hydrogen bonds, whose softer vibrations lower the free energy. ", "cluster": {"centre": "Si2", "centre's_charge": 1.97, "centre's_neighbours": [{"atoms": "Si2–N5", "group": "NH(Si), which leaves", "length_ang": 1.689, "bond_order": 0.81, "charge": -1.22, "hydrogen_bonds_accepted": 0}, {"atoms": "Si2–O1", "group": "OH", "length_ang": 1.632, "bond_order": 0.77, "charge": -0.91, "hydrogen_bonds_accepted": 0, "angle_from_the_leaving_atom": 114}, {"atoms": "Si2–O3", "group": "OH", "length_ang": 1.63, "bond_order": 0.76, "charge": -0.91, "hydrogen_bonds_accepted": 0, "angle_from_the_leaving_atom": 106}, {"atoms": "Si2–F4", "group": "F", "length_ang": 1.616, "bond_order": 0.61, "charge": -0.59, "hydrogen_bonds_accepted": 0, "angle_from_the_leaving_atom": 113}], "highest_filled_eV": -10.157, "lowest_empty_eV": 0.668}, "etchant_with_its_waters": {"molecules": "HO₂⁻ + 3 H₂O", "highest_filled_eV": -8.871, "imaginary_modes_counted_as_real_per_cm": ["54i"]}}, "mechanism": "associative: the centre takes a new group, and the bond breaks afterwards", "lowest_path_found": [{"point": "the reactants' complex", "molecules": "Si₂H₅NO₂F⁻ + H₂O₂ + 3 H₂O", "free_energy_at_25_C_kJ_per_mol": {"ωB97M-V": -7.4, "PBE0-D3(BJ)": -12.5, "r²SCAN-D4": -12.7, "LC-ωPBE-D3(BJ)": -4.9, "CCSD(T)": -5.5, "ωB97M-V in C-PCM": -12.3}, "energy_without_thermal_terms_by_ωB97M-V_kJ_per_mol": -84.9, "centre": "Si2", "centre's_charge": 1.9, "centre's_neighbours": [{"atoms": "Si2–N5", "group": "NH(Si), which leaves", "length_ang": 1.713, "bond_order": 0.76, "charge": -1.21, "hydrogen_bonds_accepted": 0}, {"atoms": "Si2–O1", "group": "O", "length_ang": 1.588, "bond_order": 0.92, "charge": -1.04, "hydrogen_bonds_accepted": 3, "angle_from_the_leaving_atom": 113}, {"atoms": "Si2–O3", "group": "OH", "length_ang": 1.649, "bond_order": 0.74, "charge": -0.94, "hydrogen_bonds_accepted": 0, "angle_from_the_leaving_atom": 110}, {"atoms": "Si2–F4", "group": "F", "length_ang": 1.64, "bond_order": 0.58, "charge": -0.61, "hydrogen_bonds_accepted": 0, "angle_from_the_leaving_atom": 106}]}, {"point": "saddle 1", "what": "Between the two ends of its descents, Si2–O7 forms.", "unstable_mode_per_cm": "123i", "that_mode_mostly_changes": ["Si2–O7"], "free_energy_at_25_C_kJ_per_mol": {"ωB97M-V": 18.9, "PBE0-D3(BJ)": 24.1, "r²SCAN-D4": 16.5, "LC-ωPBE-D3(BJ)": 28.4, "CCSD(T)": 24.0, "ωB97M-V in C-PCM": 12.2}, "energy_without_thermal_terms_by_ωB97M-V_kJ_per_mol": -67.1, "centre": "Si2", "centre's_charge": 1.9, "centre's_neighbours": [{"atoms": "Si2–N5", "group": "NH(Si), which leaves", "length_ang": 1.713, "bond_order": 0.77, "charge": -1.2, "hydrogen_bonds_accepted": 0}, {"atoms": "Si2–O1", "group": "OH", "length_ang": 1.647, "bond_order": 0.74, "charge": -0.94, "hydrogen_bonds_accepted": 0, "angle_from_the_leaving_atom": 120}, {"atoms": "Si2–O3", "group": "OH", "length_ang": 1.646, "bond_order": 0.74, "charge": -0.93, "hydrogen_bonds_accepted": 0, "angle_from_the_leaving_atom": 119}, {"atoms": "Si2–F4", "group": "F", "length_ang": 1.654, "bond_order": 0.55, "charge": -0.63, "hydrogen_bonds_accepted": 0, "angle_from_the_leaving_atom": 98}, {"atoms": "Si2–O7", "group": "O(O)", "length_ang": 2.364, "bond_order": 0.19, "charge": -0.53, "hydrogen_bonds_accepted": 2, "angle_from_the_leaving_atom": 80}]}, {"point": "intermediate 1", "what": "an adduct", "molecules": "Si₂H₇NO₄F⁻ + 3 H₂O", "free_energy_at_25_C_kJ_per_mol": {"ωB97M-V": -7.4, "PBE0-D3(BJ)": 0.1, "r²SCAN-D4": -8.4, "LC-ωPBE-D3(BJ)": 0.1, "CCSD(T)": -2.8, "ωB97M-V in C-PCM": -10.0}, "energy_without_thermal_terms_by_ωB97M-V_kJ_per_mol": -96.4, "centre": "Si2", "centre's_charge": 1.85, "centre's_neighbours": [{"atoms": "Si2–N5", "group": "NH(Si), which leaves", "length_ang": 1.736, "bond_order": 0.73, "charge": -1.19, "hydrogen_bonds_accepted": 0}, {"atoms": "Si2–O1", "group": "OH", "length_ang": 1.695, "bond_order": 0.66, "charge": -0.89, "hydrogen_bonds_accepted": 1, "angle_from_the_leaving_atom": 121}, {"atoms": "Si2–O3", "group": "OH", "length_ang": 1.681, "bond_order": 0.7, "charge": -0.92, "hydrogen_bonds_accepted": 0, "angle_from_the_leaving_atom": 123}, {"atoms": "Si2–F4", "group": "F", "length_ang": 1.756, "bond_order": 0.45, "charge": -0.65, "hydrogen_bonds_accepted": 0, "angle_from_the_leaving_atom": 89}, {"atoms": "Si2–O8", "group": "O(O)", "length_ang": 1.795, "bond_order": 0.5, "charge": -0.55, "hydrogen_bonds_accepted": 1, "angle_from_the_leaving_atom": 88}]}, {"point": "saddle 2", "what": "Between the two ends of its descents, H14 moves from O7 to N5.", "unstable_mode_per_cm": "964i", "that_mode_mostly_changes": ["O7–H14", "N5–H14"], "free_energy_at_25_C_kJ_per_mol": {"ωB97M-V": 21.6, "PBE0-D3(BJ)": 16.8, "r²SCAN-D4": 8.7, "LC-ωPBE-D3(BJ)": 20.5, "CCSD(T)": 24.0, "ωB97M-V in C-PCM": 17.6}, "energy_without_thermal_terms_by_ωB97M-V_kJ_per_mol": -52.2, "note": "By ωB97M-V, with the thermal terms, it lies under a neighbouring minimum, and so is no barrier from that side.", "centre": "Si2", "centre's_charge": 1.87, "centre's_neighbours": [{"atoms": "Si2–N5", "group": "NH(Si), which leaves", "length_ang": 1.881, "bond_order": 0.51, "charge": -1.08, "hydrogen_bonds_accepted": 1}, {"atoms": "Si2–O1", "group": "OH", "length_ang": 1.684, "bond_order": 0.68, "charge": -0.89, "hydrogen_bonds_accepted": 1, "angle_from_the_leaving_atom": 90}, {"atoms": "Si2–O3", "group": "OH", "length_ang": 1.672, "bond_order": 0.7, "charge": -0.91, "hydrogen_bonds_accepted": 0, "angle_from_the_leaving_atom": 90}, {"atoms": "Si2–F4", "group": "F", "length_ang": 1.716, "bond_order": 0.5, "charge": -0.65, "hydrogen_bonds_accepted": 0, "angle_from_the_leaving_atom": 175}, {"atoms": "Si2–O8", "group": "O(O)", "length_ang": 1.724, "bond_order": 0.64, "charge": -0.59, "hydrogen_bonds_accepted": 0, "angle_from_the_leaving_atom": 90}], "other_changing_bonds": [{"atoms": "N5–H14", "length_ang": 1.277, "bond_order": 0.43}, {"atoms": "O7–H14", "length_ang": 1.218, "bond_order": 0.42}]}, {"point": "intermediate 2", "what": "an adduct", "molecules": "Si₂H₇NO₄F⁻ + 3 H₂O", "free_energy_at_25_C_kJ_per_mol": {"ωB97M-V": 23.2, "PBE0-D3(BJ)": 21.7, "r²SCAN-D4": 15.2, "LC-ωPBE-D3(BJ)": 23.8, "CCSD(T)": 26.9, "ωB97M-V in C-PCM": 22.4}, "energy_without_thermal_terms_by_ωB97M-V_kJ_per_mol": -59.8, "centre": "Si2", "centre's_charge": 1.88, "centre's_neighbours": [{"atoms": "Si2–N5", "group": "NH₂(Si), which leaves", "length_ang": 1.946, "bond_order": 0.44, "charge": -0.98, "hydrogen_bonds_accepted": 0}, {"atoms": "Si2–O1", "group": "OH", "length_ang": 1.682, "bond_order": 0.68, "charge": -0.9, "hydrogen_bonds_accepted": 1, "angle_from_the_leaving_atom": 88}, {"atoms": "Si2–O3", "group": "OH", "length_ang": 1.669, "bond_order": 0.7, "charge": -0.91, "hydrogen_bonds_accepted": 0, "angle_from_the_leaving_atom": 88}, {"atoms": "Si2–F4", "group": "F", "length_ang": 1.704, "bond_order": 0.51, "charge": -0.64, "hydrogen_bonds_accepted": 0, "angle_from_the_leaving_atom": 178}, {"atoms": "Si2–O8", "group": "O(O)", "length_ang": 1.694, "bond_order": 0.7, "charge": -0.61, "hydrogen_bonds_accepted": 0, "angle_from_the_leaving_atom": 91}]}, {"point": "saddle 3", "what": "Between the two ends of its descents, Si2–N5 breaks.", "unstable_mode_per_cm": "165i", "that_mode_mostly_changes": ["Si2–N5"], "free_energy_at_25_C_kJ_per_mol": {"ωB97M-V": 30.4, "PBE0-D3(BJ)": 34.5, "r²SCAN-D4": 20.4, "LC-ωPBE-D3(BJ)": 39.7, "CCSD(T)": 36.4, "ωB97M-V in C-PCM": 23.3}, "energy_without_thermal_terms_by_ωB97M-V_kJ_per_mol": -46.2, "centre": "Si2", "centre's_charge": 1.93, "centre's_neighbours": [{"atoms": "Si2–N5", "group": "NH₂(Si), which leaves", "length_ang": 2.431, "bond_order": 0.2, "charge": -0.98, "hydrogen_bonds_accepted": 0}, {"atoms": "Si2–O1", "group": "OH", "length_ang": 1.637, "bond_order": 0.76, "charge": -0.92, "hydrogen_bonds_accepted": 0, "angle_from_the_leaving_atom": 80}, {"atoms": "Si2–O3", "group": "OH", "length_ang": 1.637, "bond_order": 0.76, "charge": -0.93, "hydrogen_bonds_accepted": 0, "angle_from_the_leaving_atom": 80}, {"atoms": "Si2–F4", "group": "F", "length_ang": 1.625, "bond_order": 0.59, "charge": -0.59, "hydrogen_bonds_accepted": 0, "angle_from_the_leaving_atom": 78}, {"atoms": "Si2–O7", "group": "O(O)", "length_ang": 1.698, "bond_order": 0.65, "charge": -0.63, "hydrogen_bonds_accepted": 0, "angle_from_the_leaving_atom": 171}]}, {"point": "the products' complex", "molecules": "SiH₄O₅F⁻ + SiH₅N + 2 H₂O", "free_energy_at_25_C_kJ_per_mol": {"ωB97M-V": -29.4, "PBE0-D3(BJ)": -21.1, "r²SCAN-D4": -30.8, "LC-ωPBE-D3(BJ)": -22.5, "CCSD(T)": -27.4, "ωB97M-V in C-PCM": -31.6}, "energy_without_thermal_terms_by_ωB97M-V_kJ_per_mol": -114.1, "centre": "Si2", "centre's_charge": 1.91, "centre's_neighbours": [{"atoms": "Si2–N5", "group": "NH₂(Si), which leaves", "length_ang": 4.592, "bond_order": 0, "charge": -1.0, "hydrogen_bonds_accepted": 1}, {"atoms": "Si2–O1", "group": "OH", "length_ang": 1.68, "bond_order": 0.69, "charge": -0.93, "hydrogen_bonds_accepted": 0}, {"atoms": "Si2–O3", "group": "OH", "length_ang": 1.676, "bond_order": 0.7, "charge": -0.93, "hydrogen_bonds_accepted": 0}, {"atoms": "Si2–F4", "group": "F", "length_ang": 1.73, "bond_order": 0.48, "charge": -0.66, "hydrogen_bonds_accepted": 0}, {"atoms": "Si2–O8", "group": "O(O)", "length_ang": 1.791, "bond_order": 0.5, "charge": -0.55, "hydrogen_bonds_accepted": 1}, {"atoms": "Si2–O11", "group": "OH", "length_ang": 1.691, "bond_order": 0.66, "charge": -0.89, "hydrogen_bonds_accepted": 1}]}], "barrier": {"at_25_C_kJ_per_mol": {"ωB97M-V": 37.8, "PBE0-D3(BJ)": 47.0, "r²SCAN-D4": 33.1, "LC-ωPBE-D3(BJ)": 44.6, "CCSD(T)": 41.9, "ωB97M-V in C-PCM": 35.6}, "range_over_the_methods_kJ_per_mol": 13.9, "that_range_as_percent_of_ωB97M-V's_barrier": 37, "by_ωB97M-V_it_runs": "from the reactants' complex to saddle 3", "its_parts_by_ωB97M-V_kJ_per_mol": {"energy_in_a_vacuum": 49.2, "the_continuum": -10.5, "zero_point_energy": -2.7, "thermal_enthalpy": -2.7, "minus_T_times_entropy": 4.5}, "the_same_rise_by_the_structures'_B3LYP-D4_kJ_per_mol": 50.6}, "rates": [{"celsius": 25, "barrier_by_ωB97M-V_kJ_per_mol": 37.8, "log10_of_the_rate_per_second_with_1_mol_per_L_of_etchant": {"ωB97M-V": 6.2, "PBE0-D3(BJ)": 4.6, "r²SCAN-D4": 7.0, "LC-ωPBE-D3(BJ)": 5.0, "CCSD(T)": 5.5, "ωB97M-V in C-PCM": 6.6}, "log10_of_the_dilute_rate_constant_from_the_separate_reactants_by_ωB97M-V_L_per_mol_s": 7.5}, {"celsius": 80, "barrier_by_ωB97M-V_kJ_per_mol": 42.5, "log10_of_the_rate_per_second_with_1_mol_per_L_of_etchant": {"ωB97M-V": 6.6, "PBE0-D3(BJ)": 5.8, "r²SCAN-D4": 7.8, "LC-ωPBE-D3(BJ)": 5.2, "CCSD(T)": 5.7, "ωB97M-V in C-PCM": 7.5}}], "net_reaction": {"about": "That bond's reaction with the neutral reagent, between separate molecules in the continuum with no explicit water, each at 1 mol/L but for water, which is pure. Against eight measured equilibria, ωB97M-V's net reactions are 28 kJ/mol (109%) too favourable for the four in which HF replaces a borate's OH, and 6 (47%) off on average for the rest.", "smiles": "OO + O[Si](O)(F)N[SiH3] >> N[SiH3] + OO[Si](O)(O)F", "free_energy_at_25_C_kJ_per_mol": {"ωB97M-V": -5.5, "PBE0-D3(BJ)": -1.9, "r²SCAN-D4": -11.1, "LC-ωPBE-D3(BJ)": 0.9, "CCSD(T)": -5.8, "ωB97M-V in C-PCM": -10.4}, "energy_without_thermal_terms_by_ωB97M-V_kJ_per_mol": -1.5}, "other_saddles_or_held_points": {"about": "These are the structures' own B3LYP-D4 energies, with no thermal terms, above the reactants' complex. None is on the paths above.", "list": [{"between": ["the products' complex", "an adduct"], "is_a_saddle": true, "energy_kJ_per_mol": 46.1, "changing_bonds_ang": ["Si–N 2.36"]}, {"between": ["intermediate 2", "an adduct"], "is_a_saddle": true, "energy_kJ_per_mol": 58.6, "changing_bonds_ang": ["O–H 1.17", "O–H 1.26"]}, {"between": ["the products' complex", "an adduct"], "is_a_saddle": true, "energy_kJ_per_mol": 60.6, "changing_bonds_ang": ["Si–N 2.61"]}, {"between": ["intermediate 2", "an adduct"], "is_a_saddle": true, "energy_kJ_per_mol": 68.9, "changing_bonds_ang": ["Si–O 2.22"]}]}, "starts_in_the_search": 7548, "series": ["Si–NHSiH₃, with OH or F on the centre, in which what changes is the number of F groups on the centre", "Si(OH)₂F–NHSiH₃ with each etchant"], "structures_ang": {"the separate cluster": ["O 1.959 0.740 -1.423", "Si 1.057 0.473 -0.090", "O 0.198 1.749 0.450", "F 2.207 0.160 1.001", "N -0.049 -0.793 -0.254", "Si -1.603 -1.010 0.503", "H 1.513 0.942 -2.260", "H 0.645 2.540 0.787", "H 0.229 -1.545 -0.888", "H -1.541 -0.565 1.915", "H -2.675 -0.238 -0.178", "H -1.939 -2.452 0.436"], "the reactants' complex": ["O 0.654 0.630 -0.214", "Si -0.594 1.499 0.245", "O -0.928 1.361 1.854", "F -0.266 3.094 0.056", "N -2.003 1.188 -0.678", "Si -2.183 0.181 -2.073", "O 1.379 0.160 2.850", "O 2.338 0.377 1.790", "O 0.600 -2.029 -0.217", "O 0.827 -2.412 2.446", "O 1.846 0.988 -2.579", "H 1.744 0.485 0.976", "H -0.184 0.968 2.368", "H 1.140 0.868 -3.231", "H -1.213 0.536 -3.142", "H -1.978 -1.260 -1.767", "H -3.562 0.364 -2.588", "H 0.581 -1.028 -0.250", "H -2.856 1.665 -0.380", "H 1.196 -0.825 2.780", "H 0.732 -2.361 1.457", "H -0.241 -2.312 -0.605", "H 1.392 0.864 -1.700", "H 1.580 -3.001 2.601"], "saddle 1": ["O -0.142 -2.512 1.323", "Si 0.650 -1.151 1.807", "O 2.074 -0.829 1.047", "F 1.292 -1.760 3.204", "N -0.231 0.151 2.488", "Si -1.231 1.353 1.757", "O -0.330 -0.272 -0.157", "O -1.434 -1.133 -0.554", "O -0.861 1.698 -1.962", "O 1.683 -0.929 -1.727", "O 1.241 1.039 -3.694", "H -0.769 -2.337 0.588", "H 2.090 -0.845 0.068", "H -0.155 0.220 3.504", "H -1.757 2.153 2.903", "H -2.434 0.832 1.052", "H -0.525 2.314 0.875", "H -2.211 -0.682 -0.171", "H -0.642 1.025 -1.263", "H -0.748 2.554 -1.522", "H 0.822 -0.711 -1.259", "H 1.604 -1.857 -1.997", "H 0.476 1.384 -3.180", "H 1.539 0.294 -3.129"], "intermediate 1": ["O 0.893 -1.129 0.708", "Si 1.078 -0.280 -0.747", "O 2.621 0.293 -1.089", "F 1.430 -1.787 -1.575", "N -0.268 -0.039 -1.815", "Si -0.835 -1.117 -3.031", "O 1.538 1.681 1.102", "O 0.631 1.263 0.055", "O -1.403 -0.678 2.160", "O 0.265 1.080 3.459", "O -1.935 1.715 0.804", "H 1.089 -2.073 0.619", "H 3.164 -0.354 -1.561", "H -0.799 0.824 -1.713", "H -1.242 -2.449 -2.510", "H 0.135 -1.356 -4.133", "H -2.043 -0.491 -3.637", "H 1.058 1.433 1.936", "H -0.620 -0.926 1.611", "H -1.789 0.085 1.674", "H 0.869 0.609 4.053", "H -0.371 0.392 3.140", "H -2.470 1.695 -0.003", "H -0.998 1.609 0.493"], "saddle 2": ["O 2.155 -0.596 0.834", "Si 0.565 -1.131 0.676", "O -0.319 -1.586 2.020", "F 1.088 -2.740 0.392", "N -0.061 0.635 0.844", "Si -1.134 1.165 2.129", "O -0.879 -0.051 -1.319", "O -0.145 -1.237 -0.891", "O 0.938 1.145 -2.905", "O -3.458 -0.768 -0.882", "O 2.937 1.453 -0.964", "H 2.811 -1.302 0.739", "H -0.304 -2.534 2.216", "H -0.634 0.560 -0.294", "H -2.431 0.466 2.012", "H -1.359 2.623 1.944", "H -0.564 0.963 3.482", "H 1.203 0.504 -3.581", "H 0.697 1.309 0.703", "H 0.232 0.684 -2.374", "H -3.793 -1.149 -1.707", "H -2.521 -0.510 -1.085", "H 2.721 0.746 -0.321", "H 2.257 1.351 -1.668"], "intermediate 2": ["O 2.084 -0.588 0.854", "Si 0.526 -1.168 0.602", "O -0.427 -1.554 1.917", "F 1.080 -2.768 0.409", "N -0.104 0.666 0.768", "Si -1.143 1.172 2.132", "O -0.872 -0.164 -1.523", "O -0.105 -1.279 -0.966", "O 0.932 1.164 -2.857", "O -3.347 -0.715 -0.794", "O 2.939 1.435 -0.956", "H 2.763 -1.279 0.825", "H -0.425 -2.490 2.168", "H -0.612 0.730 -0.163", "H -2.438 0.477 2.038", "H -1.355 2.633 1.978", "H -0.450 0.919 3.411", "H 1.210 0.612 -3.602", "H 0.695 1.304 0.681", "H 0.218 0.628 -2.377", "H -3.721 -1.292 -1.475", "H -2.410 -0.520 -1.106", "H 2.716 0.734 -0.310", "H 2.247 1.344 -1.654"], "saddle 3": ["O -0.210 -0.740 -1.321", "Si 0.434 0.559 -0.561", "O -0.547 1.575 0.267", "F 1.672 1.278 -1.332", "N -0.702 1.665 -2.403", "Si -2.309 1.040 -2.741", "O 1.448 -0.110 0.626", "O 0.687 -0.896 1.613", "O 0.269 -2.986 0.148", "O 2.703 -1.679 3.148", "O -0.293 1.095 2.942", "H -0.021 -1.616 -0.897", "H -0.465 1.529 1.254", "H -0.686 2.648 -2.121", "H -3.131 2.023 -3.497", "H -3.006 0.747 -1.469", "H -2.168 -0.184 -3.559", "H 1.121 -3.412 -0.030", "H 0.466 -2.256 0.825", "H -0.065 1.576 -3.199", "H 2.324 -2.284 3.802", "H 1.922 -1.396 2.581", "H 0.121 0.257 2.547", "H 0.435 1.564 3.377"], "the products' complex": ["O -1.033 2.803 -1.174", "Si -1.526 1.308 -0.585", "O -1.983 0.134 -1.690", "F -3.173 1.832 -0.506", "N 1.512 -2.040 -1.388", "Si 0.685 -2.584 0.056", "O 0.777 0.575 -1.794", "O 0.173 0.751 -0.489", "O 0.228 0.436 3.084", "O 2.023 1.720 1.249", "O -1.547 1.015 1.080", "H -1.771 3.402 -1.353", "H -1.224 -0.342 -2.058", "H 2.533 -2.056 -1.331", "H 0.906 -4.027 0.352", "H 1.193 -1.795 1.201", "H -0.767 -2.371 -0.135", "H -0.411 0.597 2.347", "H 1.245 -2.528 -2.247", "H 1.096 -0.376 -1.711", "H 1.392 1.433 0.543", "H 0.459 -0.502 3.006", "H -2.386 1.266 1.494", "H 1.600 1.348 2.049"]}, "run_times": ["search by a learned potential (OrbMol-v2) plus a model of solvation (24 atoms): 714 s on 32 vCPUs (AMD EPYC).", "convergence of saddles, with the descents to their ends, by B3LYP-D4 in C-PCM water, in PySCF, 7 runs (24 atoms): 510 to 766 s each on 8 vCPUs (AMD EPYC, Intel Xeon).", "relaxation of the lowest candidates by B3LYP-D4 in C-PCM water, in PySCF, 4 runs (24 atoms): 302 to 571 s each on 8 vCPUs (AMD EPYC).", "vibrations by B3LYP-D4 in C-PCM water, in PySCF, 7 runs (24 atoms): 744 to 1,242 s each on 16 vCPUs (AMD EPYC, Intel Xeon).", "def2-TZVPD single points in PySCF, in four functionals in SMD water, and in ωB97M-V also in C-PCM and a vacuum, 16 runs (4 to 24 atoms): 22 to 1,092 s each on 4 vCPUs (AMD EPYC, Intel Xeon).", "search by a learned potential (OrbMol-v2) plus a model of solvation, 2 runs (12 atoms): 90 to 329 s each on 16 vCPUs (AMD EPYC).", "relaxation of the lowest candidates by B3LYP-D4 in C-PCM water, in PySCF, 5 runs (4 to 12 atoms): 19 to 185 s each on 4 vCPUs (AMD EPYC).", "vibrations by B3LYP-D4 in C-PCM water, in PySCF, 5 runs (4 to 12 atoms): 13 to 370 s each on 4 vCPUs (AMD EPYC).", "search by a learned potential (OrbMol-v2) plus a model of solvation, 3 runs (4 to 9 atoms): 22 to 172 s each on 4 vCPUs (AMD EPYC)."]}